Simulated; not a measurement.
{"formula": "Li2PaMoO6", "space_group": "P-1", "property": "electric field gradients and quadrupole couplings", "method": {"name": "r²SCAN", "program": "dft", "known_error": "In our tests on 74 crystals, none a known magnet or with a U, 83 quadrupole couplings lay typically 10% from the measured ones, but small ones can be far off, and in four salts with nearly degenerate d orbitals Fe's Mössbauer splittings were mostly 1.6 to 3 times too large."}, "notes": ["The gradients are for atoms at rest. Vzz is the tensor's principal value of largest size. A coupling is the size of eQVzz/h, for the isotope's tabulated quadrupole moment Q (Stone, IAEA, INDC(NDS)-0833, 2021). A site's number counts its element's sites in the structure's order.", "Spin–orbit coupling is left out, which can move the gradients at and beside Pa. In our tests it moved some heavy elements' by next to nothing, and Bi's in Bi₂Se₃ by over half.", "The gradients are those of the magnetic state, whose order, uneven filling of the orbitals or slight distortion can give a site a gradient or an asymmetry that the structure's symmetry forbids. Where it makes a site's atoms differ, the largest is given. An NQR line leaves out the hyperfine field of that order, which would split it.", "The remaining notes are on the crystal's structure and ground state.", "Few compounds of Pa have been made, so a missing competing phase is likelier than usual.", "r²SCAN can choose the wrong magnetic order, or give one to a crystal that really has none."], "caution": "The crystal's structure or ground state is in some doubt; see the notes after the results.", "values": {"sites": {"Li": {"Vzz_1e21_V_per_m2": 0.162, "asymmetry": 0.3, "Vzz_axis": "at 70° to its shortest bond (to O)", "isotope": "7Li", "quadrupole_coupling_size_MHz": 0.157, "highest_NQR_line_MHz": 0.079}, "Pa": {"Vzz_1e21_V_per_m2": null}, "Mo": {"Vzz_1e21_V_per_m2": 4.19, "asymmetry": 0.46, "isotope": "95Mo", "quadrupole_coupling_size_MHz": 2.23, "highest_NQR_line_MHz": 0.644}, "O1": {"Vzz_1e21_V_per_m2": 2.96, "asymmetry": 0.32, "isotope": "17O", "quadrupole_coupling_size_MHz": 1.83, "highest_NQR_line_MHz": 0.538}, "O2": {"Vzz_1e21_V_per_m2": -0.91, "asymmetry": 0.69, "isotope": "17O", "quadrupole_coupling_size_MHz": 0.564, "highest_NQR_line_MHz": 0.157}, "O3": {"Vzz_1e21_V_per_m2": 2.81, "asymmetry": 0.75, "isotope": "17O", "quadrupole_coupling_size_MHz": 1.74, "highest_NQR_line_MHz": 0.479}}}, "structure": {"cell": {"a": 5.133, "b": 5.181, "c": 5.818, "alpha": 64.72, "beta": 64.15, "gamma": 60.55}, "sites": [["Li", "2i", 0.2119, 0.194, 0.3878], ["Pa", "1a", 0, 0, 0], ["Mo", "1h", 0.5, 0.5, 0.5], ["O", "2i", 0.1188, 0.7633, 0.723], ["O", "2i", 0.2633, 0.5885, 0.2823], ["O", "2i", 0.3901, 0.1289, 0.7267]], "relaxed_in": "r²SCAN", "starting_structure": "a calculated one from the Alexandria database"}, "ground_state": {"method": "r²SCAN", "program": "dft", "energy_above_hull_meV_per_atom": 103, "magnetic_order": "ferromagnetic", "kind_of_order_is_decided_in_this_method": false}, "notes_on_the_results": {"notes": ["In 10²¹ V/m², Vzz comes out as −55.1 (asymmetry 0.50) at Pa. That isn't given as a value, since the f shell may be partly filled, and this calculation can't be relied on for which of its orbitals are filled.", "The remaining notes are on the crystal's structure and ground state.", "The magnetic order is undecided, since the lowest states are too close to rank with confidence.", "The gap depends on the order: in r²SCAN and on the same k-points, another state, with opposed spins and no net moment, has a gap that is 0.23 eV wider.", "Without a U, the gap in r²SCAN of a compound with moments on an open d shell can be several times too narrow."]}, "run_times": {"this_property": ["r²SCAN single point with electric field gradients (10 atoms, 384 k-points, spin-polarised): 46 s on 16 vCPUs (Intel Xeon)."]}}